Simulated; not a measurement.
{"formula": "SrCa3Ge2", "space_group": "Pmc2_1", "property": "electronic permittivity and Born charges", "method": {"name": "HSE06 perturbation theory, with the ions held, on the structure from r²SCAN", "program": "dft", "known_error": "In our tests of HSE06 on 19 crystals without moments, the electronic permittivity was typically 2% from the measured one, and at worst 35% too low."}, "notes": ["The structure's stability wasn't tested in HSE06."], "caution": "Some of these results are doubtful; see the notes after them.", "structure": {"cell": {"a": 4.894, "b": 9.051, "c": 7.909}, "sites": [["Sr", "2a", 0, 0.071, 0], ["Ca", "2a", 0, 0.33, 0.3693], ["Ca", "2b", 0.5, 0.1798, 0.6684], ["Ca", "2b", 0.5, 0.4262, 0.0429], ["Ge", "2a", 0, 0.3563, 0.7557], ["Ge", "2b", 0.5, 0.1489, 0.2795]], "relaxed_in": "r²SCAN", "starting_structure": "a calculated one from the Alexandria database"}, "values": {"electronic_permittivity": null, "refractive_index": null, "principal_refractive_indices": null, "birefringence": null, "reflectance_below_the_gap": null, "electronic_polarisability_Å3_per_formula_unit": null, "electronic_permittivity_tensor": null, "born_charges_e": null}, "ground_state": {"method": "r²SCAN", "program": "dft", "energy_above_hull_meV_per_atom": 6, "magnetic_order": "none"}, "notes_on_the_results": {"notes": ["Those differ slightly, which adds to the error of any difference between the runs, and can by itself fail a check.", "The numbers that follow are only as calculated, and are too unsure to count as results. The response to a field didn't converge with the k-points of our usual mesh, and no finer one was run.", "Electronic permittivity ε∞, with the ions held: 11.23 along a, 11.64 along b and 12.18 along c, with a mean of 11.68. Well below the gap and above the vibrations, the mean gives a refractive index of 3.418, and the birefringence is 0.138.", "Born charges in e, as means over directions: Sr +2.13 (principal values +1.92, +2.19 and +2.28), Ca1 +1.55, Ca2 +1.63, Ca3 +2.21, Ge1 −3.72, Ge2 −3.80.", "Where the gap without exact exchange is narrow or closed, as it is here, HSE06's electronic permittivity can be far off.", "The remaining notes are on the crystal's structure and ground state.", "At its size, the gap in r²SCAN is typically 20 to 40% too narrow, by our tests, and can be under half the real one."]}, "run_times": {"this_property": ["HSE06 single point (12 atoms, 24 k-points): 42 s on 16 vCPUs (Intel Xeon).", "HSE06 DFPT permittivity and Born charges with their ground state (12 atoms, 24 k-points): 15 min on 32 vCPUs (Intel Xeon).", "r²SCAN DFPT permittivity and Born charges with their ground state (12 atoms, 24 k-points): 1.8 min on 16 vCPUs (Intel Xeon).", "r²SCAN DFPT permittivity and Born charges with their ground state (12 atoms, 108 k-points, further k-points of its own for the field's response): 61 s on 16 vCPUs (AMD EPYC).", "Together these used 8.9 vCPU-hours."]}}